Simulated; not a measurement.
{"formula": "Ba2SrTeO6", "space_group": "C2/m", "property": "refractive index and optical absorption", "method": {"name": "r²SCAN by independent particles, moved to HSE06's gap, without excitons, local fields, phonons or spin–orbit coupling", "program": "dft", "known_error": "In our tests on 54 crystals with direct gaps over 1.2 eV, it missed the refractive index measured below the gap by 3% on average, while Abbe numbers were about a quarter too high, and absorption near the edge was often only half the measured."}, "notes": ["If p, d or f levels of Te form a band edge, spin–orbit coupling mixes them, which can brighten a weak or forbidden transition, though not one that parity forbids.", "The remaining notes are on the crystal's structure and ground state.", "The gap in r²SCAN is typically 20 to 30% too narrow, by our tests."], "structure": {"cell": {"a": 10.499, "b": 6.054, "c": 6.127, "beta": 125.22}, "sites": [["Ba", "4i", 0.2482, 0, 0.7448], ["Sr", "2a", 0, 0, 0], ["Te", "2d", 0, 0.5, 0.5], ["O", "4i", 0.2786, 0, 0.2214], ["O", "8j", 0.0307, 0.2746, 0.3108]], "relaxed_in": "r²SCAN", "starting_structure": "a calculated one from the Open Quantum Materials Database"}, "values": {"refractive_index_at_long_wavelengths": 1.87, "electronic_permittivity": 3.5, "refractive_index_at_589_nm": 1.9, "refractive_index_at_589_nm_by_polarisation": {"nearly perpendicular to the bc plane": 1.89, "along b": 1.89, "at 6° from c": 1.9}, "birefringence_at_long_wavelengths": 0.013, "birefringence_at_589_nm": 0.013, "abbe_number": 47, "onset_of_direct_absorption_at_1_per_μm_eV": 5.9, "onset_above_band_gap_eV": 0.62, "onset_of_direct_absorption_at_10_per_μm_eV": 6.45, "direct_absorption_at_589_nm_per_μm": 0, "efficiency_of_an_ideal_solar_cell_0.5_μm_thick_by_direct_absorption_percent": 0.0}, "ground_state": {"method": "r²SCAN", "program": "dft", "energy_above_hull_meV_per_atom": 0, "magnetic_order": "none"}, "notes_on_the_results": {"notes": ["Every transition is moved up by 1.02 eV, which makes the least direct gap 5.35 eV, as in HSE06. The band gap in HSE06 is 5.27 eV, and without phonons nothing is absorbed between the two.", "The transition across r²SCAN's least direct gap, at Γ, is forbidden or nearly so: its Kane energy 2|p|²/m is under 0.01 eV. The first transition at that point whose mean Kane energy is 1 eV or more lies 0.61 eV higher.", "Direct absorption that is under 1 per μm, but can still matter in a thick piece, begins at the least direct gap of 5.35 eV.", "The polarisations' onsets lie close together: their spread, from where one reaches 1 per μm to where all do, is 0.07 eV.", "Up to 12 eV, the mean ε₂, smoothed, has peaks of 2.2 at 7.1 eV, 6.0 at 8.9 eV and 4.8 at 10.4 eV.", "The onsets share the error of HSE06's gap. In our tests on crystals other than halides to which it gave 4 to 6 eV, HSE06 missed 14 measured band gaps by 0.4 eV on average, nearly always too narrow, and 28 edges of absorption by as much, either way."]}, "run_times": {"this_property": ["HSE06 single point with band energies (10 atoms, 3×3×3 k-mesh, bands at 7 k-points): 15 s on 16 vCPUs (AMD EPYC).", "r²SCAN single point with independent-particle optics, 2 runs (10 atoms, 5×5×5 k-mesh): 15 s (1 k-point for the optics, 34 empty bands) and 5.7 min (49 empty bands) on 4 vCPUs (AMD EPYC).", "Together these used 28 vCPU-minutes."]}}